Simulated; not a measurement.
{"formula": "C20H15AuN2Sn", "space_group": "C2/c", "property": "relaxed structure and formation energy", "method": {"name": "r²SCAN+rVV10", "program": "dft", "known_error": "On molecular and organic crystals with hydrogen in our tests, none with a Hubbard U, it put 14 formation energies 0.1 eV per atom below their measured enthalpies, and made volumes 5% too small, on average. Its competing phases and elements may have used any of our builds. Put on one zero, their energies agreed within 0.13 meV per atom in nine of ten, but about one magnetic run in fifty ended in another state."}, "notes": ["The values with spin–orbit coupling rest on a further run, with no atom moved. All the others leave it out.", "The hull is built from a list of measured and predicted phases of these elements, in the same method. Most of those were relaxed by a learned potential and then loosely by DFT, which in a few left the potential's cell as it was.", "In our tests the cohesive energies of 22 transition metals missed by 0.4 eV per atom on average, and a compound carries its elements' errors in proportion.", "The formation energy leaves out zero-point energy, which matters with so much hydrogen.", "An organic compound can lie far above the hull and still keep, since its bonds change only over high barriers.", "The groups are judged by their atoms' distances, and leave out bonds to metals.", "A label such as H1 counts that element's sites, in the structure's order.", "Our list of phases has no other structure of this formula, so none was compared.", "The gap in r²SCAN+rVV10 is typically 20 to 30% too narrow, by our tests."], "values": {"formation_energy_eV_per_atom": 0.098, "energy_above_hull_meV_per_atom": 254, "cohesive_energy_eV_per_atom": 5.19, "band_gap_eV": 4.06, "gap_is_direct": false, "least_direct_gap_eV": 4.08, "density_g_per_cm3": 2.22, "volume_Å3_per_atom": 11.47, "magnetic_order": "none", "formation_energy_with_spin_orbit_eV_per_atom": 0.099, "band_gap_with_spin_orbit_eV": 3.98, "least_direct_gap_with_spin_orbit_eV": 4.0, "covalent_groups_of_non_metals_per_formula_unit": {"CN": 2, "C6H5": 3}, "dimensions_of_bonding": 1, "is_polar": false, "nearest_neighbours_Å": {"H–C": 1.08, "N–C": 1.16, "C–C": 1.39, "Au–C": 1.97, "Sn–C": 2.13}, "neighbours": {"N": "1 C at 1.16 Å and 1 Sn at 2.30 Å (C–N–Sn 164°)", "H1, H2, H3, H4, H5, H6, H7 and H8": "1 C at 1.08 to 1.09 Å", "Au": "2 C at 1.97 Å (180° apart)", "Sn": "3 C at 2.13 Å and 2 N at 2.30 Å", "C1 and C6": "2 C at 1.40 Å (119° apart) and 1 Sn at 2.13 Å", "C2, C3, C4, C5, C7, C9, C10 and C11": "1 H at 1.08 to 1.09 Å and 2 C at 1.39 to 1.40 Å (C–C–C 120 to 121°)", "C8": "1 N at 1.16 Å and 1 Au at 1.97 Å (N–C–Au 177°)"}, "lowest_mixture_of_other_formulas": [{"formula": "C", "share_of_atoms": 0.455}, {"formula": "CH4", "space_group": "I-43m", "share_of_atoms": 0.288, "formation_energy_eV_per_atom": -0.258, "structure_is_from": "the Materials Project"}, {"formula": "NH3", "space_group": "P2_13", "share_of_atoms": 0.205, "formation_energy_eV_per_atom": -0.365, "structure_is_from": "the Materials Project"}, {"formula": "AuSn", "space_group": "P6_3/mmc", "share_of_atoms": 0.051, "formation_energy_eV_per_atom": -0.135, "structure_is_from": "the Materials Project"}], "energy_above_that_mixture_meV_per_atom": 254}, "structure": {"cell": {"a": 14.351, "b": 18.52, "c": 7.324, "beta": 113.14}, "sites": [["N", "8f", 0.1043, 0.1944, 0.5822], ["H", "4e", 0, 0.5148, 0.25], ["H", "8f", -0.0022, 0.0833, 0.9205], ["H", "8f", 0.1027, 0.3149, 0.1002], ["H", "8f", 0.1046, 0.4475, 0.1062], ["H", "8f", 0.1206, 0.0073, 0.8476], ["H", "8f", 0.1379, 0.4069, 0.639], ["H", "8f", 0.1983, 0.4883, 0.934], ["H", "8f", 0.2401, 0.1659, 0.4401], ["Au", "4c", 0.25, 0.25, 0], ["Sn", "4e", 0, 0.19, 0.25], ["C", "4e", 0, 0.3052, 0.25], ["C", "4e", 0, 0.4562, 0.25], ["C", "8f", 0.0575, 0.3434, 0.1667], ["C", "8f", 0.0582, 0.4185, 0.1682], ["C", "8f", 0.0774, 0.0852, 0.0183], ["C", "8f", 0.11, 0.1301, 0.1852], ["C", "8f", 0.1463, 0.0427, 0.9761], ["C", "8f", 0.1575, 0.2138, 0.7393], ["C", "8f", 0.2129, 0.132, 0.3087], ["C", "8f", 0.2178, 0.4097, 0.7352], ["C", "8f", 0.2487, 0.0454, 0.0992]], "relaxed_in": "r²SCAN+rVV10", "before_relaxation": {"source": "a measured one from the Crystallography Open Database", "space_group": "C2/c", "cell": {"a": 14.611, "b": 18.725, "c": 7.402, "beta": 113.81}, "sites": [["N", "8f", 0.1046, 0.1954, 0.5852], ["H", "4e", 0, 0.5048, 0.25], ["H", "8f", 0.0085, 0.0842, 0.939], ["H", "8f", 0.094, 0.3167, 0.1112], ["H", "8f", 0.0954, 0.4415, 0.1141], ["H", "8f", 0.1235, 0.0145, 0.8705], ["H", "8f", 0.1522, 0.4054, 0.647], ["H", "8f", 0.2059, 0.4795, 0.9212], ["H", "8f", 0.233, 0.1628, 0.4259], ["Au", "4c", 0.25, 0.25, 0], ["Sn", "4e", 0, 0.1897, 0.25], ["C", "4e", 0, 0.3039, 0.25], ["C", "4e", 0, 0.454, 0.25], ["C", "8f", 0.0557, 0.3418, 0.1683], ["C", "8f", 0.0563, 0.4164, 0.1691], ["C", "8f", 0.0775, 0.0862, 0.0243], ["C", "8f", 0.1091, 0.1304, 0.1886], ["C", "8f", 0.1459, 0.0449, 0.9828], ["C", "8f", 0.1566, 0.2137, 0.7381], ["C", "8f", 0.2104, 0.133, 0.3122], ["C", "8f", 0.2214, 0.4078, 0.7309], ["C", "8f", 0.247, 0.0484, 0.1066]]}}, "measured": ["Measured at 111 K: a = 14.611 Å, b = 18.725 Å, c = 7.402 Å and β = 113.81° (Inorganic Chemistry, 2011; COD 4325827). The relaxed volume is 3.4% smaller. In the measured cell, the relaxed fractional coordinates put every atom but H within 0.09 Å of its measured place, and every H within 0.24 Å. A measured place of H is often rough, above all where it was found with X-rays, which hardly see H and put it too near the atom that it is bonded to. One C atom's nearest N in the measured crystal lies at 1.13 Å, and in the relaxed one those two lie 1.16 Å apart. Either the calculation or the measurement may be at fault, since published coordinates are often much less sure than the cell."], "notes_on_the_results": {"notes": ["DFT reaches this structure both by itself and after a learned potential has taken the relaxation's first steps. No distortion of lower symmetry was looked for, except any that an order of spins or orbitals brings, so the crystal may be unstable against one.", "The strongest bonds, judged by their lengths, form chains, and the shortest contact between those is H–H at 2.30 Å. Between atoms other than H it is Au–C at 3.33 Å.", "The formation energy is relative to N₂ molecules, H₂ molecules, fcc Au, grey Sn and graphite.", "No moments survive from a start with parallel spins.", "The band gap is indirect, from a point near k = (0.15, 1, −0.23) to a point near k = (0.78, 0, −0.33). At their nearest, the two edges' k-points lie 0.23 Å⁻¹ apart. The least direct gap lies at a point near k = (0.96, 0, −0.34). Here k is in the reciprocal axes of the conventional cell."]}, "run_times": {"relaxation_and_ground_state": ["The learned potential PET-MAD, first guess at the structure, which DFT may not use (78 atoms): 54 s on 4 vCPUs (AMD EPYC).", "r²SCAN+rVV10 single point, 3 runs (78 atoms, 12 k-points): from 11 s to 22 s (spin-polarised) on 16 vCPUs (AMD EPYC), summing to 51 s.", "r²SCAN+rVV10 relaxation, 5 runs (78 atoms): from 14 s (12 k-points, 2 steps) to 49 s (12 k-points, 12 steps) on 16 vCPUs (AMD EPYC), summing to 2.1 min.", "r²SCAN+rVV10 single point with band energies, 3 runs (78 atoms, 12 k-points): from 15 s (bands at 10 k-points) to 34 s (bands at 55 k-points) on 16 vCPUs (AMD EPYC), summing to 82 s.", "r²SCAN+rVV10+SOC single point with band energies (78 atoms, 12 k-points, bands at 14 k-points): 45 s on 16 vCPUs (AMD EPYC).", "Together these used 85 vCPU-minutes."]}}